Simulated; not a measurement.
{"step": "WO2Cl2* + Zn* → WO2Cl* + ZnCl*", "face": "W(110)", "about": "Part of a network of reactions for the thermal atomic layer deposition of W on itself. The slab was cut from the crystal at rev-vdW-DF2's lattice (a = 3.172 Å), and is 6.7 Å thick, with its lowest 50% of atoms held. In rev-vdW-DF2's tests of this slab with Cl, CO and an adatom, a finer k-mesh than the energies' moved an energy of adsorption by up to 0.04 eV (2.1%), a wider cell (where the site was the same) by 0.010 eV (0.5%), and more held layers by 0.02 eV (0.8%), where the percentages are of those energies' mean size.", "method": "Plane-wave PAW DFT in our DFT code. rev-vdW-DF2 made the structures and vibrations, from starts that learned potentials proposed, and r²SCAN+rVV10, optB88-vdW and RPBE are single points on those structures. optB88-vdW is close kin to rev-vdW-DF2, so their agreement shows little, and RPBE has no dispersion, so it binds large fragments too weakly. A star marks what is adsorbed. Each fragment is alone in its cell on a clean face, where a film that grows is crowded and rough. Energies are electronic, with no zero-point energy unless they say so. The slab is W64, with its lowest 32 atoms held, in a cell of 1.14 nm² by 25 Å, with a dipole correction. Its k-mesh is 3×3 for structures and 3×3 for energies, which are extrapolated from a Gaussian smearing of 0.2 eV. Each energy had a search for lower electronic states. rev-vdW-DF2's also tested for a magnet, and the other methods have spin only where it found one. Wavenumbers are with the slab held still, so by the reduced mass the stretch of a bond to one of its atoms is too low, by up to about half where that atom is much the lighter. Reactants and products are each at their lowest found, and apart, from runs that aren't among those timed here. For a metal complex that any cycle doses, a whole silane, H2, O2, O3 and N2O, that is only among the forms in which it lands from the gas. Atoms count as bonded within 1.22 times the sum of their covalent radii plus 0.1 Å, and hollows of different stacking aren't told apart.", "search": "The learned potential PET-MAD began 18 scans and 40 guesses with the bonds half made, and refined the lowest, which it also tried at 24 other places. Another learned potential climbed from 32 copies of the lowest tops. DFT tried 2 of the lowest paths, and a lower one may exist. Moves between sites and conformers are taken to be faster than the step. One calculator jumped between all these structures, which is the likely cause of any warning on its trajectory's energy.", "known_errors": ["Against 15 barriers of small molecules on Ru, Rh, Ir and NiAl, derived from measurements (three are those of functionals that match molecular beams, one of them RPBE), the mean absolute error was 0.41 eV (46% of the mean size) in rev-vdW-DF2, 0.50 (55%) in r²SCAN+rVV10, 0.35 (39%) in optB88-vdW and 0.16 (18%) in RPBE. On average rev-vdW-DF2 put the 7 from the gas 0.56 eV (77%) too low, the 5 splittings on the surface 0.29 eV (31%) too low and the 3 recombinations 0.28 eV (22%) too high. In rev-vdW-DF2, 29 differences between them of over 0.2 eV (0.87 on average) were 58% off, and 86% had the right sign. So rev-vdW-DF2 missed our pass mark (0.2 eV and 25%, with differences under 50% off and 85% right in sign). RPBE met it. Trends between faces are barely tested. No measured case had a halogen, a precursor or a large ligand, or was on Mo or a silicide.", "In all 26 whole reactions that were checked against tabulated enthalpies (of metal halides, carbonyls and RuO₄), all four methods put the way from the gaseous precursor to the film too far uphill, by a mean 1.6 to 1.9 eV a molecule (47% to 57% of the mean size). Their spread doesn't show this error, and how it's shared among the steps is unknown.", "A random 162 steps were searched again on PET-MAD alone, about three times as hard and from another seed. In rev-vdW-DF2 its top was over 0.1 eV lower (about 14% of a typical barrier) in 24, and that much higher in 11. Only 10 of the lower ones were converged saddles that lead to the products, and those were at most 0.5 eV lower.", "As a test of the program alone, VASP made r²SCAN+rVV10 single points on the same structures for 1099 steps of smaller fragments without spin. Its barriers differed from our DFT code's by a mean 0.004 eV (0.6% of their mean size), and by at most 0.03."], "outcome": "On the lowest proposed path DFT couldn't converge this step's saddle, so the barrier is only an estimate, which may be too high or too low. The top is no stationary point: DFT relaxed it with its reacting coordinates held where PET-MAD's path was highest, and with springs on any other bond within the adsorbate that was about to part. ", "reaction_energy_eV": {"rev-vdW-DF2": -0.15, "r²SCAN+rVV10": -0.18, "optB88-vdW": -0.14, "RPBE": -0.36, "range": "0.22 eV, 106% of their mean size (0.04 eV without RPBE)", "signs": "agree"}, "in_rev-vdW-DF2": {"apart": {"WO2Cl2*": "W to 3 W; Cl to 1 W; Cl to 2 W; O to 1 W (×2)", "Zn*": "Zn to 4 W", "WO2Cl*": "W to 4 W; O to 1 W; O to 3 W", "ZnCl*": "Zn to 3 W; Cl to 1 W"}, "at_the_top": {"bonds_to_the_slab_Å": {"W1–W(s)": [2.68, 2.68, 2.85, 3.12], "Cl2–W(s)": [2.67], "Cl3–W(s)": [2.57], "O4–W(s)": [1.99], "O5–W(s)": [2.04], "Zn6–W(s)": [2.68, 2.73, 2.77]}, "own_bonds_Å": {"W1–Cl2": 2.4, "W1–O4": 1.86, "W1–O5": 1.85, "Cl3–Zn6": 2.38}, "bader_charge_e": -1.64, "bader_charges_e": {"W1": 1.35, "Cl2": -0.59, "Cl3": -0.58, "O4": -0.97, "O5": -1.02, "Zn6": 0.17}, "work_function_eV": {"clean": 5.02, "with_it": 4.79}, "d_band_centre_of_the_bonded_atoms_when_clean_eV": 0.0, "largest_move_of_a_slab_atom_Å": 0.23, "wavenumbers_cm-1": "25i 58 70 78 85 92 126 133 160 164 190 233 256 298 382 471 670 694", "structure_Å": "W1 0.00 0.00 2.13; Cl2 -2.08 1.03 2.76; Cl3 -2.14 -3.63 2.57; O4 0.92 1.61 2.10; O5 1.43 -1.17 2.23; Zn6 -0.58 -5.37 2.10; W(s) -1.01 -1.15 -0.07; W(s) -1.94 1.41 0.12; W(s) 1.75 -1.21 0.22; W(s) 0.88 1.53 0.12; W(s) -2.82 -3.72 0.09; W(s) -1.94 -6.38 -0.03; W(s) -0.04 -3.71 -0.05; W(s) 0.84 -6.35 0.05"}}, "doubts": ["Some of these results are doubtful; see the notes after them."], "notes_on_the_results": {"doubts": ["WO2Cl2* has a pose 0.30 eV lower in rev-vdW-DF2 that counts as broken, though its W–Cl distance is only 3.27 Å, so its energy depends on where a bond is taken to end."]}, "run_times": ["a search for a fragment's poses with the learned potential PET-MAD (69 atoms): 701 s on 16 vCPUs (Intel Xeon).", "a search for a step's saddles with the learned potential PET-MAD (70 atoms): 934 s on 16 vCPUs (Intel Xeon).", "rev-vdW-DF2 search for a saddle and its ends in our DFT code, with the learned potential PET-MAD choosing the steps (70 atoms): 5,650 s on 16 vCPUs (AMD EPYC).", "rev-vdW-DF2 relaxation of a slab in our DFT code (64 atoms): 78 s on 16 vCPUs (Intel Xeon).", "rev-vdW-DF2 single point on a slab in our DFT code, with a search for lower electronic states, 3 runs (64 to 70 atoms): 122 to 558 s each on 16 vCPUs (AMD EPYC, Intel Xeon).", "r²SCAN+rVV10 single point on a slab in our DFT code, with a search for lower electronic states, 2 runs (64 to 70 atoms): 149 to 151 s each on 16 vCPUs (AMD EPYC).", "optB88-vdW single point on a slab in our DFT code, with a search for lower electronic states, 2 runs (64 to 70 atoms): 45 to 53 s each on 16 vCPUs (AMD EPYC).", "RPBE single point on a slab in our DFT code, with a search for lower electronic states, 2 runs (64 to 70 atoms): 29 to 54 s each on 16 vCPUs (AMD EPYC).", "searches for saddles and their ends with a learned potential, and not DFT (70 atoms): 16 s on one shared H100.", "rev-vdW-DF2 force constants of an adsorbate by finite differences in our DFT code (70 atoms): 1,231 s on 16 vCPUs (AMD EPYC)."]}